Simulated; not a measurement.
{"formula": "SrYIr4", "space_group": "F-43m", "property": "optical response and colour of a metal", "method": {"name": "r²SCAN", "program": "dft", "known_error": "In our tests on 21 metals, its reflectance near 633 nm missed the measured one by 4 percentage points in the median, but by 19 to 28 in copper, TiN and AuAl₂, and in an earlier test by 38 in VN."}, "notes": ["The spectrum is that of independent particles, without local fields or spin–orbit coupling. The free electrons' damping isn't calculated, but taken as 0.1 eV. The transitions between bands are smeared by 0.1 eV, and their lifetimes, which would smooth peaks and dips, are left out.", "A reflectance is a flat surface's at normal incidence, and the colour is that of its mirror reflection in daylight. They and ε are means over polarisations. The film is free-standing and has that mean ε, and the sunlight is AM1.5G. The sphere is far smaller than the wavelength, and a value for a range is a mean over photon energy.", "The lowest plasmon is taken as the first energy at which ε₁ rises through zero with an ε₂ under 2, or under 5 if that zero is sharp. The strongest peak of energy loss can lie far higher."], "structure": {"cell": {"a": 7.613}, "sites": [["Sr", "4a", 0, 0, 0], ["Y", "4c", 0.25, 0.25, 0.25], ["Ir", "16e", 0.6249, 0.6249, 0.6249]], "relaxed_in": "r²SCAN", "starting_structure": "a calculated one from the Alexandria database"}, "values": {"unscreened_plasma_energy_of_free_electrons_eV": 3.39, "lowest_plasmon_eV": 7.09, "interband_onset_eV": null, "reflectance_percent": {"450 nm": 65, "550 nm": 72, "633 nm": 71, "650 nm": 71}, "permittivity_at_633_nm": {"ε1": -15, "ε2": 36}, "interband_ε2": {"0.5 eV": 51, "0.75 eV": 61, "1 eV": 49, "1.25 eV": 55, "1.5 eV": 68, "2 eV": 35, "3 eV": 10, "5 eV": 5.9}, "plasmonic_quality_−ε1/ε2_at_633_nm": 0.43, "colour_CIELAB": {"L*": 87, "a*": -1, "b*": 5, "C*": 5}, "sunlight_absorbed_by_an_opaque_piece_percent": 32, "daylight_through_a_10_nm_film_percent": 15, "absorption_of_a_small_sphere_in_water_um2_per_um3": {"400 to 700 nm": 13, "700 to 1350 nm": 2.3}, "mean_interband_ε2_from_800_to_2500_nm": 56}, "ground_state": {"method": "r²SCAN", "program": "dft", "energy_above_hull_meV_per_atom": 40, "magnetic_order": "none"}, "notes_on_the_results": {"notes": ["The mean ε₁ first rises through zero at 0.45 eV, but with an ε₂ of 65 that is too damped to count as a plasmon. The lowest zero that is sharp, or has little loss, is the plasmon at 7.09 eV.", "Up to 8 eV, the mean ε₂ of the transitions between bands has local peaks of 69 at 1.5 eV and 5.8 at 7.4 eV. It is already over 1 at 0.3 eV, the lowest energy that is looked at, so no onset is given. A clear window, in which it stays under 1 just above the plasmon, is looked for only where the plasmon lies under 5 eV.", "The absorption of a small sphere of it in water has no strong, clear peak between 0.5 and 5 eV, but rises to 90 μm² per μm³ by 5 eV. The sphere's plasmon needs ε₁ near −3.5 and a small ε₂."]}, "run_times": {"this_property": ["r²SCAN single point with independent-particle optics (6 atoms, 8×8×8 k-mesh, 109 bands, k·p interpolation between the k-points): 36 s on 4 vCPUs (AMD EPYC)."]}}